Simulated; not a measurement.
{"fragment": "SiHBr", "formula": "SiHBr", "face": "Mo(111)", "about": "Part of a network of reactions for the thermal atomic layer deposition of Mo on itself. The slab was cut from the crystal at rev-vdW-DF2's lattice (a = 3.149 Å), and is 9.7 Å thick, with its lowest 50% of atoms held. In rev-vdW-DF2 its surface energy is 8% above that of the lowest face that was tried, (110). In rev-vdW-DF2's tests of this slab with Cl, CO and an adatom, a finer k-mesh than the energies' moved an energy of adsorption by up to 0.03 eV (1.5%), a wider cell (where the site was the same) by 0.010 eV (0.6%), and more held layers by 0.06 eV (3.7%), where the percentages are of those energies' mean size.", "method": "Plane-wave PAW DFT. rev-vdW-DF2 made the structures and vibrations, from starts that learned potentials proposed, and r²SCAN+rVV10, optB88-vdW and RPBE are single points on those structures. optB88-vdW is close kin to rev-vdW-DF2, so their agreement shows little, and RPBE has no dispersion, so it binds large fragments too weakly. A star marks what is adsorbed. Each fragment is alone in its cell on a clean face, where a film that grows is crowded and rough. Energies are electronic, with no zero-point energy unless they say so. The slab is Mo84, with its lowest 42 atoms held, in a cell of 1.20 nm² by 25 Å, with a dipole correction. Its k-mesh is 2×2 shifted for structures and 3×3 shifted for energies, which are extrapolated from a Gaussian smearing of 0.2 eV. Each energy had a search for lower electronic states. rev-vdW-DF2's also tested for a magnet, and the other methods have spin only where it found one. Free molecules and solids were relaxed in rev-vdW-DF2 too, in cells and meshes of their own, and each method has one cutoff for them and the slab. Atoms count as bonded within 1.22 times the sum of their covalent radii plus 0.1 Å, and hollows of different stacking aren't told apart. Wavenumbers are with the slab held still, so by the reduced mass the stretch of a bond to one of its atoms is too low, by up to about half where that atom is much the lighter.", "search": "The learned potential PET-MAD relaxed 40 starts, which were made by docking it at random sites. It then tried 16 changes to the lowest. Another learned potential relaxed 96 more starts. DFT relaxed 1 of the proposed structures.", "known_errors": ["Against 9 binding energies of H, O and small molecules on Ru, Rh and Ir, derived from measurements, the mean absolute error was 0.33 eV (29% of the mean size) in rev-vdW-DF2, 0.49 (43%) in r²SCAN+rVV10, 0.33 (29%) in optB88-vdW and 0.29 (25%) in RPBE. In rev-vdW-DF2, all of them were too strong. RPBE's error is mostly that of NH₃ and two alkanes, which it binds too weakly or not at all. In rev-vdW-DF2, 7 differences between them of over 0.2 eV (0.61 on average) were 25% off, and 100% had the right sign. So rev-vdW-DF2 missed our pass mark (0.2 eV and 25%, with differences under 50% off and 85% right in sign). Trends between faces are barely tested. No measured case had a halogen, a precursor or a large ligand, or was on Mo or a compound.", "A random 75 early fragments were searched again, about three times as hard and from another seed. In rev-vdW-DF2 that found a state over 0.1 eV lower (3% of a mean formation energy) in 6 of them, by at most 0.8 eV. The larger ones among them had had about 50 to 65 starts on PET-MAD, where later ones have 112."], "first_starts_that_became_something_else_on_PET-MAD": {"SiH* + Br*": 23, "Br* + H* + Si*": 16}, "outcome": "No minimum was found in which it stays whole. In rev-vdW-DF2 the lowest of its starts relaxed to SiH* + Br*.", "run_times": ["a search for a fragment's poses with the learned potential PET-MAD (87 atoms): 325 s on 16 vCPUs (Intel Xeon).", "relaxations with a learned potential, and not DFT (87 atoms): 13 s on one shared H100.", "rev-vdW-DF2 relaxation of a slab, 2 runs (84 to 87 atoms): 71 to 411 s each on 16 vCPUs (Intel Xeon).", "rev-vdW-DF2 single point on a slab, with a search for lower electronic states, 2 runs (84 atoms): 55 to 929 s each on 16 vCPUs (AMD EPYC, Intel Xeon).", "r²SCAN+rVV10 single point on a slab, with a search for lower electronic states (84 atoms): 183 s on 16 vCPUs (AMD EPYC).", "optB88-vdW single point on a slab, with a search for lower electronic states (84 atoms): 81 s on 16 vCPUs (Intel Xeon).", "RPBE single point on a slab, with a search for lower electronic states (84 atoms): 168 s on 16 vCPUs (Intel Xeon)."]}